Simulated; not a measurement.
{"series": "On α-AlF₃(01-12) at its fivefold site, SiCl₄ hands one Cl after another to one Al atom", "what_changes": "the number that the atom has already", "about": "These values are gathered from the members' own records, and the series may have further members that aren't given here. A pair of members is compared in the methods that have both. The methods disagree on it if two put it in opposite orders, each by more than any stated margin, and it's otherwise too close to tell if one is within that margin. Signs are counted likewise. A percentage is null where the mean size is within the margin. Agreement between methods doesn't show that they're right.", "quantities": [{"quantity": "the barrier from the lowest earlier minimum on the surface to the saddle, in eV", "methods_and_checks": ["A model of a step in thermal atomic layer etching. Materials and reagents are varied systematically, so this pair needn't be a known or workable etch. A star marks what is bound to the surface. Each gas is the one written molecule, though some would condense or form dimers, as those of Al and Ga do strongly. Plane-wave PAW DFT on slabs in the DFT code, with no zero-point terms. A learned potential proposed the structures, r²SCAN+rVV10 converged them, and any other method is a single point on those. This sort missed our check against the temperatures at which chlorosilanes begin to exchange Cl for F on fluoride powders, which tests only an order. Over 14 cases, the path's highest point over the free reagent in r²SCAN+rVV10 put 16 of 22 like pairs (73%) in the measured order, where the mark was 75% and chance gives 50%. No other reagent or sort of surface was tested. Si(CH₃)₄, which doesn't react, lay above SiCl₄ on 5 of the 5 fluorides that have both values, where the mark was 5 of 6. No single step's measured barrier was found. RPBE has no dispersion term, so can put a state that dispersion binds, as it does a large adsorbed molecule, far too high. The methods' agreement is therefore also counted without it. A search with twice the effort and another seed led DFT to a highest saddle or a product over 0.1 eV lower in 8 of 28 repeated cases (by up to 1.19 eV), and to another sort of outcome in 3. On bare oxides alone, it found a lower one in 4 of 7. "], "members": [{"member": "0", "note": "F* + SiCl₄ → Cl* + SiFCl₃. Si goes to a terminal F that isn't bonded to that Al atom. In r²SCAN+rVV10 this path's own products lie 0.2 eV above the saddle. Once the gas had left, the ligand moved to another atom.", "r²SCAN+rVV10": 0.27, "HSE06-D3(BJ)": 0.38, "rev-vdW-DF2": 0.36, "RPBE": 0.83, "ωB97M-V": 0.26}, {"member": "1", "note": "F* + SiCl₄ → Cl* + SiFCl₃. Si goes to a terminal F that isn't bonded to that Al atom. Once the gas had left, the ligand moved to another atom. Its starting surface may be metastable. Its own record lists a doubt. It counts from the gas bound at another site.", "r²SCAN+rVV10": 0.5, "HSE06-D3(BJ)": 0.67, "rev-vdW-DF2": 0.62, "RPBE": 1.2, "ωB97M-V": 0.47}, {"member": "2", "note": "F* + SiCl₄ → Cl* + SiFCl₃. Si goes to a terminal F that isn't bonded to that Al atom. The path starts after a move of one of the surface's F, whose barrier is unknown. In r²SCAN+rVV10 this path's own products lie 0.2 eV above the saddle. Other bonds have also changed by the path's end. Another bond has changed by its saddle, so its barrier may be partly another reaction's. The forms with several ligands are from one search alone. Its starting surface may be metastable. Other bonds changed too, so its value isn't this step's."}], "agreement": {"margin": 0.03, "all methods but RPBE": {"on_each_member's_sign": {"agree": 2, "disagree": 0}, "on_each_pair's_order": {"agree": 1, "disagree": 0}}, "all methods": {"on_each_member's_sign": {"agree": 2, "disagree": 0}, "on_each_pair's_order": {"agree": 1, "disagree": 0}}, "HSE06-D3(BJ) against r²SCAN+rVV10": {"on_each_member's_sign": {"agree": 2, "disagree": 0}, "on_each_pair's_order": {"agree": 1, "disagree": 0}, "mean_difference": 0.14, "mean_absolute_difference_as_percent_of_the_mean_size": 36.4, "mean_absolute_difference_in_changes_between_members_as_percent_of_their_mean_size": 26.1}, "rev-vdW-DF2 against r²SCAN+rVV10": {"on_each_member's_sign": {"agree": 2, "disagree": 0}, "on_each_pair's_order": {"agree": 1, "disagree": 0}, "mean_difference": 0.105, "mean_absolute_difference_as_percent_of_the_mean_size": 27.3, "mean_absolute_difference_in_changes_between_members_as_percent_of_their_mean_size": 13.0}, "ωB97M-V against r²SCAN+rVV10": {"on_each_member's_sign": {"agree": 2, "disagree": 0}, "on_each_pair's_order": {"agree": 1, "disagree": 0}, "mean_difference": -0.02, "mean_absolute_difference_as_percent_of_the_mean_size": 5.2, "mean_absolute_difference_in_changes_between_members_as_percent_of_their_mean_size": 8.7}, "RPBE against r²SCAN+rVV10": {"on_each_member's_sign": {"agree": 2, "disagree": 0}, "on_each_pair's_order": {"agree": 1, "disagree": 0}, "mean_difference": 0.63, "mean_absolute_difference_as_percent_of_the_mean_size": 163.6, "mean_absolute_difference_in_changes_between_members_as_percent_of_their_mean_size": 60.9}}}, {"quantity": "the largest rise on the whole way from the reactants to the products, any desorption included, in eV", "methods_and_checks": ["A model of a step in thermal atomic layer etching. Materials and reagents are varied systematically, so this pair needn't be a known or workable etch. A star marks what is bound to the surface. Each gas is the one written molecule, though some would condense or form dimers, as those of Al and Ga do strongly. Plane-wave PAW DFT on slabs in the DFT code, with no zero-point terms. A learned potential proposed the structures, r²SCAN+rVV10 converged them, and any other method is a single point on those. This sort missed our check against the temperatures at which chlorosilanes begin to exchange Cl for F on fluoride powders, which tests only an order. Over 14 cases, the path's highest point over the free reagent in r²SCAN+rVV10 put 16 of 22 like pairs (73%) in the measured order, where the mark was 75% and chance gives 50%. No other reagent or sort of surface was tested. Si(CH₃)₄, which doesn't react, lay above SiCl₄ on 5 of the 5 fluorides that have both values, where the mark was 5 of 6. No single step's measured barrier was found. RPBE has no dispersion term, so can put a state that dispersion binds, as it does a large adsorbed molecule, far too high. The methods' agreement is therefore also counted without it. A search with twice the effort and another seed led DFT to a highest saddle or a product over 0.1 eV lower in 8 of 28 repeated cases (by up to 1.19 eV), and to another sort of outcome in 3. On bare oxides alone, it found a lower one in 4 of 7. "], "members": [{"member": "0", "note": "F* + SiCl₄ → Cl* + SiFCl₃. Si goes to a terminal F that isn't bonded to that Al atom. In r²SCAN+rVV10 this path's own products lie 0.2 eV above the saddle. Once the gas had left, the ligand moved to another atom. In r²SCAN+rVV10 it is the leaving molecule's desorption (with any later settling of the surface), after the exchange, from the most strongly bound state that a separate search found, into which no path was calculated. Along the path alone it's 0.50 eV.", "r²SCAN+rVV10": 1.18, "HSE06-D3(BJ)": 1.08, "rev-vdW-DF2": 0.94, "RPBE": 1.22, "ωB97M-V": 1.15}, {"member": "1", "note": "F* + SiCl₄ → Cl* + SiFCl₃. Si goes to a terminal F that isn't bonded to that Al atom. Once the gas had left, the ligand moved to another atom. Its starting surface may be metastable. In r²SCAN+rVV10 it is the leaving molecule's desorption (with any later settling of the surface), after the exchange, from the most strongly bound state that a separate search found, into which no path was calculated. Along the path alone it's 0.50 eV. Its own record lists a doubt.", "r²SCAN+rVV10": 1.11, "HSE06-D3(BJ)": 1.03, "rev-vdW-DF2": 0.88, "RPBE": 1.59, "ωB97M-V": 1.09}, {"member": "2", "note": "F* + SiCl₄ → Cl* + SiFCl₃. Si goes to a terminal F that isn't bonded to that Al atom. The path starts after a move of one of the surface's F, whose barrier is unknown. In r²SCAN+rVV10 this path's own products lie 0.2 eV above the saddle. Other bonds have also changed by the path's end. Another bond has changed by its saddle, so its barrier may be partly another reaction's. The forms with several ligands are from one search alone. Its starting surface may be metastable. Other bonds changed too, so its value isn't this step's."}], "agreement": {"margin": 0.03, "all methods but RPBE": {"on_each_member's_sign": {"agree": 2, "disagree": 0}, "on_each_pair's_order": {"agree": 1, "disagree": 0}}, "all methods": {"on_each_member's_sign": {"agree": 2, "disagree": 0}, "on_each_pair's_order": {"agree": 0, "disagree": 1}}, "HSE06-D3(BJ) against r²SCAN+rVV10": {"on_each_member's_sign": {"agree": 2, "disagree": 0}, "on_each_pair's_order": {"agree": 1, "disagree": 0}, "mean_difference": -0.09, "mean_absolute_difference_as_percent_of_the_mean_size": 7.9, "mean_absolute_difference_in_changes_between_members_as_percent_of_their_mean_size": 28.6}, "rev-vdW-DF2 against r²SCAN+rVV10": {"on_each_member's_sign": {"agree": 2, "disagree": 0}, "on_each_pair's_order": {"agree": 1, "disagree": 0}, "mean_difference": -0.235, "mean_absolute_difference_as_percent_of_the_mean_size": 20.5, "mean_absolute_difference_in_changes_between_members_as_percent_of_their_mean_size": 14.3}, "ωB97M-V against r²SCAN+rVV10": {"on_each_member's_sign": {"agree": 2, "disagree": 0}, "on_each_pair's_order": {"agree": 1, "disagree": 0}, "mean_difference": -0.025, "mean_absolute_difference_as_percent_of_the_mean_size": 2.2, "mean_absolute_difference_in_changes_between_members_as_percent_of_their_mean_size": 14.3}, "RPBE against r²SCAN+rVV10": {"on_each_member's_sign": {"agree": 2, "disagree": 0}, "on_each_pair's_order": {"agree": 0, "disagree": 1}, "mean_difference": 0.26, "mean_absolute_difference_as_percent_of_the_mean_size": 22.7, "mean_absolute_difference_in_changes_between_members_as_percent_of_their_mean_size": 628.6}}}, {"quantity": "the saddle's energy from the gas, in eV", "methods_and_checks": ["A model of a step in thermal atomic layer etching. Materials and reagents are varied systematically, so this pair needn't be a known or workable etch. A star marks what is bound to the surface. Each gas is the one written molecule, though some would condense or form dimers, as those of Al and Ga do strongly. Plane-wave PAW DFT on slabs in the DFT code, with no zero-point terms. A learned potential proposed the structures, r²SCAN+rVV10 converged them, and any other method is a single point on those. This sort missed our check against the temperatures at which chlorosilanes begin to exchange Cl for F on fluoride powders, which tests only an order. Over 14 cases, the path's highest point over the free reagent in r²SCAN+rVV10 put 16 of 22 like pairs (73%) in the measured order, where the mark was 75% and chance gives 50%. No other reagent or sort of surface was tested. Si(CH₃)₄, which doesn't react, lay above SiCl₄ on 5 of the 5 fluorides that have both values, where the mark was 5 of 6. No single step's measured barrier was found. RPBE has no dispersion term, so can put a state that dispersion binds, as it does a large adsorbed molecule, far too high. The methods' agreement is therefore also counted without it. A search with twice the effort and another seed led DFT to a highest saddle or a product over 0.1 eV lower in 8 of 28 repeated cases (by up to 1.19 eV), and to another sort of outcome in 3. On bare oxides alone, it found a lower one in 4 of 7. "], "members": [{"member": "0", "note": "F* + SiCl₄ → Cl* + SiFCl₃. Si goes to a terminal F that isn't bonded to that Al atom. In r²SCAN+rVV10 this path's own products lie 0.2 eV above the saddle. Once the gas had left, the ligand moved to another atom.", "r²SCAN+rVV10": -0.42, "HSE06-D3(BJ)": -0.26, "rev-vdW-DF2": -0.15, "RPBE": 1.22, "ωB97M-V": -0.41}, {"member": "1", "note": "F* + SiCl₄ → Cl* + SiFCl₃. Si goes to a terminal F that isn't bonded to that Al atom. Once the gas had left, the ligand moved to another atom. Its starting surface may be metastable. Its own record lists a doubt.", "r²SCAN+rVV10": -0.21, "HSE06-D3(BJ)": 0.02, "rev-vdW-DF2": 0.1, "RPBE": 1.59, "ωB97M-V": -0.22}, {"member": "2", "note": "F* + SiCl₄ → Cl* + SiFCl₃. Si goes to a terminal F that isn't bonded to that Al atom. The path starts after a move of one of the surface's F, whose barrier is unknown. In r²SCAN+rVV10 this path's own products lie 0.2 eV above the saddle. Other bonds have also changed by the path's end. Another bond has changed by its saddle, so its barrier may be partly another reaction's. The forms with several ligands are from one search alone. Its starting surface may be metastable. Other bonds changed too, so its value isn't this step's."}], "agreement": {"margin": 0.03, "all methods but RPBE": {"on_each_member's_sign": {"agree": 1, "disagree": 1}, "on_each_pair's_order": {"agree": 1, "disagree": 0}}, "all methods": {"on_each_member's_sign": {"agree": 0, "disagree": 2}, "on_each_pair's_order": {"agree": 1, "disagree": 0}}, "HSE06-D3(BJ) against r²SCAN+rVV10": {"on_each_member's_sign": {"agree": 1, "disagree": 0, "too_close_to_tell": 1}, "on_each_pair's_order": {"agree": 1, "disagree": 0}, "mean_difference": 0.195, "mean_absolute_difference_as_percent_of_the_mean_size": 61.9, "mean_absolute_difference_in_changes_between_members_as_percent_of_their_mean_size": 33.3}, "rev-vdW-DF2 against r²SCAN+rVV10": {"on_each_member's_sign": {"agree": 1, "disagree": 1}, "on_each_pair's_order": {"agree": 1, "disagree": 0}, "mean_difference": 0.29, "mean_absolute_difference_as_percent_of_the_mean_size": 92.1, "mean_absolute_difference_in_changes_between_members_as_percent_of_their_mean_size": 19.0}, "ωB97M-V against r²SCAN+rVV10": {"on_each_member's_sign": {"agree": 2, "disagree": 0}, "on_each_pair's_order": {"agree": 1, "disagree": 0}, "mean_difference": 0.0, "mean_absolute_difference_as_percent_of_the_mean_size": 3.2, "mean_absolute_difference_in_changes_between_members_as_percent_of_their_mean_size": 9.5}, "RPBE against r²SCAN+rVV10": {"on_each_member's_sign": {"agree": 0, "disagree": 2}, "on_each_pair's_order": {"agree": 1, "disagree": 0}, "mean_difference": 1.72, "mean_absolute_difference_as_percent_of_the_mean_size": 546.0, "mean_absolute_difference_in_changes_between_members_as_percent_of_their_mean_size": 76.2}}}, {"quantity": "the adsorption energy, in eV", "methods_and_checks": ["A model of a step in thermal atomic layer etching. Materials and reagents are varied systematically, so this pair needn't be a known or workable etch. A star marks what is bound to the surface. Each gas is the one written molecule, though some would condense or form dimers, as those of Al and Ga do strongly. Plane-wave PAW DFT on slabs in the DFT code, with no zero-point terms. A learned potential proposed the structures, r²SCAN+rVV10 converged them, and any other method is a single point on those. This sort missed our check against the temperatures at which chlorosilanes begin to exchange Cl for F on fluoride powders, which tests only an order. Over 14 cases, the path's highest point over the free reagent in r²SCAN+rVV10 put 16 of 22 like pairs (73%) in the measured order, where the mark was 75% and chance gives 50%. No other reagent or sort of surface was tested. Si(CH₃)₄, which doesn't react, lay above SiCl₄ on 5 of the 5 fluorides that have both values, where the mark was 5 of 6. No single step's measured barrier was found. RPBE has no dispersion term, so can put a state that dispersion binds, as it does a large adsorbed molecule, far too high. The methods' agreement is therefore also counted without it. A search with twice the effort and another seed led DFT to a highest saddle or a product over 0.1 eV lower in 8 of 28 repeated cases (by up to 1.19 eV), and to another sort of outcome in 3. On bare oxides alone, it found a lower one in 4 of 7. "], "members": [{"member": "0", "note": "F* + SiCl₄ → Cl* + SiFCl₃. Once the gas had left, the ligand moved to another atom.", "r²SCAN+rVV10": -0.69, "HSE06-D3(BJ)": -0.64, "rev-vdW-DF2": -0.52, "RPBE": 0.39, "ωB97M-V": -0.67}, {"member": "1", "note": "F* + SiCl₄ → Cl* + SiFCl₃. Once the gas had left, the ligand moved to another atom. Its starting surface may be metastable. Its own record lists a doubt.", "r²SCAN+rVV10": -0.7, "HSE06-D3(BJ)": -0.65, "rev-vdW-DF2": -0.53, "RPBE": 0.39, "ωB97M-V": -0.69}, {"member": "2", "note": "F* + SiCl₄ → Cl* + SiFCl₃. The forms with several ligands are from one search alone. Its starting surface may be metastable. Its own record lists a doubt.", "r²SCAN+rVV10": -0.7, "HSE06-D3(BJ)": -0.66, "rev-vdW-DF2": -0.53, "RPBE": 0.37, "ωB97M-V": -0.69}], "agreement": {"margin": 0.03, "all methods but RPBE": {"on_each_member's_sign": {"agree": 3, "disagree": 0}, "on_each_pair's_order": {"agree": 0, "disagree": 0, "too_close_to_tell": 3}}, "all methods": {"on_each_member's_sign": {"agree": 0, "disagree": 3}, "on_each_pair's_order": {"agree": 0, "disagree": 0, "too_close_to_tell": 3}}, "HSE06-D3(BJ) against r²SCAN+rVV10": {"on_each_member's_sign": {"agree": 3, "disagree": 0}, "on_each_pair's_order": {"agree": 0, "disagree": 0, "too_close_to_tell": 3}, "mean_difference": 0.0467, "mean_absolute_difference_as_percent_of_the_mean_size": 6.7, "mean_absolute_difference_in_changes_between_members_as_percent_of_their_mean_size": null}, "rev-vdW-DF2 against r²SCAN+rVV10": {"on_each_member's_sign": {"agree": 3, "disagree": 0}, "on_each_pair's_order": {"agree": 0, "disagree": 0, "too_close_to_tell": 3}, "mean_difference": 0.17, "mean_absolute_difference_as_percent_of_the_mean_size": 24.4, "mean_absolute_difference_in_changes_between_members_as_percent_of_their_mean_size": null}, "ωB97M-V against r²SCAN+rVV10": {"on_each_member's_sign": {"agree": 3, "disagree": 0}, "on_each_pair's_order": {"agree": 0, "disagree": 0, "too_close_to_tell": 3}, "mean_difference": 0.0133, "mean_absolute_difference_as_percent_of_the_mean_size": 1.9, "mean_absolute_difference_in_changes_between_members_as_percent_of_their_mean_size": null}, "RPBE against r²SCAN+rVV10": {"on_each_member's_sign": {"agree": 0, "disagree": 3}, "on_each_pair's_order": {"agree": 0, "disagree": 0, "too_close_to_tell": 3}, "mean_difference": 1.08, "mean_absolute_difference_as_percent_of_the_mean_size": 155.0, "mean_absolute_difference_in_changes_between_members_as_percent_of_their_mean_size": null}}}, {"quantity": "the reaction energy, in eV", "methods_and_checks": ["A model of a step in thermal atomic layer etching. Materials and reagents are varied systematically, so this pair needn't be a known or workable etch. A star marks what is bound to the surface. Each gas is the one written molecule, though some would condense or form dimers, as those of Al and Ga do strongly. Plane-wave PAW DFT on slabs in the DFT code, with no zero-point terms. A learned potential proposed the structures, r²SCAN+rVV10 converged them, and any other method is a single point on those. This sort missed our check against the temperatures at which chlorosilanes begin to exchange Cl for F on fluoride powders, which tests only an order. Over 14 cases, the path's highest point over the free reagent in r²SCAN+rVV10 put 16 of 22 like pairs (73%) in the measured order, where the mark was 75% and chance gives 50%. No other reagent or sort of surface was tested. Si(CH₃)₄, which doesn't react, lay above SiCl₄ on 5 of the 5 fluorides that have both values, where the mark was 5 of 6. No single step's measured barrier was found. RPBE has no dispersion term, so can put a state that dispersion binds, as it does a large adsorbed molecule, far too high. The methods' agreement is therefore also counted without it. A search with twice the effort and another seed led DFT to a highest saddle or a product over 0.1 eV lower in 8 of 28 repeated cases (by up to 1.19 eV), and to another sort of outcome in 3. On bare oxides alone, it found a lower one in 4 of 7. "], "members": [{"member": "0", "note": "F* + SiCl₄ → Cl* + SiFCl₃. Once the gas had left, the ligand moved to another atom. A first search with the ligand held on the reacting atom put it 0.6 eV higher in r²SCAN+rVV10.", "r²SCAN+rVV10": -0.19, "HSE06-D3(BJ)": -0.18, "rev-vdW-DF2": -0.13, "RPBE": -0.05, "ωB97M-V": -0.21}, {"member": "1", "note": "F* + SiCl₄ → Cl* + SiFCl₃. Once the gas had left, the ligand moved to another atom. A first search with the ligand held on the reacting atom put it 0.2 eV higher in r²SCAN+rVV10. Its starting surface may be metastable. Its own record lists a doubt.", "r²SCAN+rVV10": -0.2, "HSE06-D3(BJ)": -0.19, "rev-vdW-DF2": -0.14, "RPBE": -0.04, "ωB97M-V": -0.22}, {"member": "2", "note": "F* + SiCl₄ → Cl* + SiFCl₃. The forms with several ligands are from one search alone. Its starting surface may be metastable. Other bonds changed too, so its value isn't this step's."}], "agreement": {"margin": 0.03, "all methods but RPBE": {"on_each_member's_sign": {"agree": 2, "disagree": 0}, "on_each_pair's_order": {"agree": 0, "disagree": 0, "too_close_to_tell": 1}}, "all methods": {"on_each_member's_sign": {"agree": 2, "disagree": 0}, "on_each_pair's_order": {"agree": 0, "disagree": 0, "too_close_to_tell": 1}}, "HSE06-D3(BJ) against r²SCAN+rVV10": {"on_each_member's_sign": {"agree": 2, "disagree": 0}, "on_each_pair's_order": {"agree": 0, "disagree": 0, "too_close_to_tell": 1}, "mean_difference": 0.01, "mean_absolute_difference_as_percent_of_the_mean_size": 5.1, "mean_absolute_difference_in_changes_between_members_as_percent_of_their_mean_size": null}, "rev-vdW-DF2 against r²SCAN+rVV10": {"on_each_member's_sign": {"agree": 2, "disagree": 0}, "on_each_pair's_order": {"agree": 0, "disagree": 0, "too_close_to_tell": 1}, "mean_difference": 0.06, "mean_absolute_difference_as_percent_of_the_mean_size": 30.8, "mean_absolute_difference_in_changes_between_members_as_percent_of_their_mean_size": null}, "ωB97M-V against r²SCAN+rVV10": {"on_each_member's_sign": {"agree": 2, "disagree": 0}, "on_each_pair's_order": {"agree": 0, "disagree": 0, "too_close_to_tell": 1}, "mean_difference": -0.02, "mean_absolute_difference_as_percent_of_the_mean_size": 10.3, "mean_absolute_difference_in_changes_between_members_as_percent_of_their_mean_size": null}, "RPBE against r²SCAN+rVV10": {"on_each_member's_sign": {"agree": 2, "disagree": 0}, "on_each_pair's_order": {"agree": 0, "disagree": 0, "too_close_to_tell": 1}, "mean_difference": 0.15, "mean_absolute_difference_as_percent_of_the_mean_size": 76.9, "mean_absolute_difference_in_changes_between_members_as_percent_of_their_mean_size": null}}}]}